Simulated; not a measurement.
{"formula": "Cu2AuAlS4", "space_group": "I-42m", "property": "magnetic moments under pressure", "method": {"name": "r²SCAN, from cells of slightly less and more volume with the shape and atoms relaxed, at 0 K", "program": "dft", "known_error": "In our tests of r²SCAN on three strongly magnetic metals, the net moment's fall with pressure was within 12% of the measured one in two of them, but three times too small in YFe₂, and in 29 crystals whose d ln m/d ln V was 1 or more, another meta-GGA found no magnetic order in half, and typically differed by a factor of two in the rest."}, "notes": ["The values leave out spin–orbit coupling."], "caution": "The crystal's structure or ground state is in some doubt; see the notes after the results.", "values": {"log_moment_slope_with_log_volume": null, "hydrostatic_bulk_modulus_GPa": 86.4}, "structure": {"cell": {"a": 5.392, "c": 10.474}, "sites": [["Cu", "4d", 0, 0.5, 0.25], ["Au", "2a", 0, 0, 0], ["Al", "2b", 0, 0, 0.5], ["S", "8i", 0.2349, 0.2349, 0.3682]], "relaxed_in": "r²SCAN", "starting_structure": "a calculated one from the Alexandria database"}, "ground_state": {"method": "r²SCAN", "program": "dft", "energy_above_hull_meV_per_atom": 99, "magnetic_order": "ferromagnetic", "kind_of_order_is_decided_in_this_method": false}, "notes_on_the_results": {"notes": ["With 2% less and more volume (steps of 0.02 in ln V), and the shape and atoms relaxed, in the same magnetic order, the pressure changes by +1.81 and −1.65 GPa, which is a bulk modulus of 86.4 GPa. Each 1% of volume changes a by 0.32% and c by 0.37%.", "The moments are too weak for a slope, at 0.033 μB per atom. From the squeezed cell to the stretched one, the integral of the spin density's size is 0.024, 0.033 and 0.039 μB per atom.", "The remaining notes are on the crystal's structure and ground state.", "The magnetic order is undecided, since the lowest states are too close to rank with confidence. DFT often gives a metal weak moments that the real one lacks, so this one's may not be real.", "The moments vanish in a run with spin–orbit coupling, so the magnetic order that is given may exist only without it."]}, "run_times": {"this_property": ["r²SCAN relaxation in a fixed cell, 7 runs (8 atoms, 600 k-points, spin-polarised): from 23 s (2 steps) to 85 s (3 steps) on 16 vCPUs (Intel Xeon), summing to 4.7 min."]}}